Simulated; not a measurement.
{"formula": "Na2PdF4", "space_group": "P2_1/c", "property": "Seebeck coefficient against doping and temperature", "of": {"carriers": "holes"}, "method": {"name": "Boltzmann equation at a constant relaxation time, on HSE06's bands with spin–orbit coupling, as our own script fitted them to its levels and r²SCAN's", "program": "The DFT code and BoltzTraP2 26.3.1", "known_error": "In our only tests with gaps over 1 eV in r²SCAN, on three oxides and TiCoSb, whose gaps reach 2.2 eV, it fell short of all 14 measured coefficients, typically by a third. Our checks add no k-points between the lines that a note describes, so a value can occasionally be off by several times what they show, above all where many bands cross near an edge, as in a supercell."}, "notes": ["Each mass is that of one parabolic band with as many holes and the same conductivity or Seebeck coefficient.", "While one sign of carrier conducts, the coefficient depends on how the relaxation time changes with energy, and not on its length. The second set of values has scattering in proportion to the density of states, which in doped crystals missed measurements by more, nearly always falling short, and sometimes had the wrong sign.", "Doping only moves the Fermi level in the static crystal's bands, which is crude at 10²¹ per cm³. Phonon drag and polarons are left out, and whether the crystal can be so doped or so heated isn't calculated.", "The remaining notes are on the crystal's structure and ground state.", "In our tests on compounds of Rh, Ir, Pd, Pt or Au with oxygen or a halogen, the gap in r²SCAN was typically 30 to 50% narrower than HSE06's, which may itself be too wide."], "caution": "Some of these results are doubtful; see the notes after them.", "structure": {"cell": {"a": 3.396, "b": 5.581, "c": 9.929, "beta": 93.99}, "sites": [["Na", "4e", 0.2795, 0.0437, 0.3488], ["Pd", "2a", 0, 0, 0], ["F", "4e", 0.2153, 0.1942, 0.5738], ["F", "4e", 0.2166, 0.6796, 0.661]], "relaxed_in": "r²SCAN", "starting_structure": "a calculated one from the Materials Project"}, "values": {"net_doping_per_cm3": [1e+18, 1e+19, 1e+20, 1e+21], "seebeck_coefficient_microvolt_per_K": {"300 K": [739, 540, 342, 145], "600 K": [783, 584, 386, 184], "900 K": [802, 603, 404, 202]}, "seebeck_coefficient_with_scattering_by_density_of_states_microvolt_per_K": {"300 K": [740, 542, 346, 167], "600 K": [809, 611, 412, 213], "900 K": [828, 629, 431, 228]}, "seebeck_coefficient_by_axis_microvolt_per_K": {"best conducting": {"300 K": [742, 544, 346, 148], "600 K": [785, 587, 388, 186], "900 K": [803, 605, 406, 203]}, "second": {"300 K": [676, 478, 279, 71], "600 K": [711, 513, 313, null], "900 K": [null, null, null, null]}, "third": {"300 K": [null, null, null, null], "600 K": [null, null, null, null], "900 K": [null, null, null, null]}}, "conductivity_over_relaxation_time_1e18_per_ohm_m_s": {"300 K": [0.01, 0.1, 1.0, 9.9], "600 K": [0.0096, 0.096, 0.96, 9.4], "900 K": [0.009, 0.09, 0.9, 8.8]}, "conductivity_over_relaxation_time_by_axis_1e18_per_ohm_m_s": {"best conducting": {"300 K": [0.029, 0.29, 2.9, 29], "600 K": [0.028, 0.28, 2.8, 27], "900 K": [0.026, 0.26, 2.6, 26]}, "second": {"300 K": [0.0013, 0.013, 0.13, 0.86], "600 K": [0.00071, 0.007, 0.069, null], "900 K": [null, null, null, null]}, "third": {"300 K": [null, null, null, null], "600 K": [null, null, null, null], "900 K": [null, null, null, null]}}, "fermi_level_below_the_valence_band_top_eV": {"300 K": [-0.16, -0.1, -0.04, 0.03], "600 K": [-0.37, -0.25, -0.13, 0.01], "900 K": [-0.58, -0.41, -0.23, -0.03]}, "conductivity_mass_in_electron_masses": {"300 K": [2.8, 2.8, 2.8, 2.8], "600 K": [2.9, 2.9, 2.9, 3.0], "900 K": [3.1, 3.1, 3.1, 3.2]}, "seebeck_mass_in_electron_masses": {"300 K": [6.7, 6.7, 6.6, 5.8], "600 K": [4.7, 4.7, 4.7, 4.2], "900 K": [3.6, 3.6, 3.6, 3.2]}, "highest_power_factor_over_relaxation_time_1e10_W_per_m_K2_s": {"300 K": 22, "600 K": 32, "900 K": 36}, "doping_at_that_power_factor_per_cm3": {"300 K": 7e+20, "600 K": 1e+21, "900 K": 1e+21}, "seebeck_coefficient_at_that_power_factor_microvolt_per_K": {"300 K": 174, "600 K": 184, "900 K": 202}, "gap_of_these_bands_eV": 3.62}, "ground_state": {"method": "r²SCAN", "program": "dft", "energy_above_hull_meV_per_atom": 0, "magnetic_order": "none"}, "notes_on_the_results": {"notes": ["The bands are r²SCAN's, corrected by a fit to HSE06's own levels at 41 k-points. Near the edges the fit misses a point that is left out of it by about 3 meV, on average.", "The bands have a gap of 3.62 eV, against a gap of 1.72 eV in r²SCAN with spin–orbit coupling.", "Within 0.3 eV of their top, the valence bands have maxima at the zone-boundary point k = (0.5, 0, 0) (one valley) and at the zone-boundary point k = (0.5, 0.5, 0) (one valley, 0.03 eV lower). Here k is in the reciprocal axes of the conventional cell. Valleys with a barrier of under 15 meV between them count as one. Where two bands cross, the interpolation can make the crossing look like a valley.", "The sums count the calculated bands' states within 1.2 eV of the band edges, with BoltzTraP2's limit on the Fermi function's argument (fd._FD_XMAX) set to 60. For the second set, our script finds the mean squared velocity at each energy in bins of 0.005 meV, on up to eight randomly shifted k-meshes.", "BoltzTraP2 interpolated the bands from 543 k-points that symmetry leaves distinct, and misses further points near the edges by about 1 meV. The crystal's lattice planes lie up to 9.9 Å apart, so each k-point near a band edge was put on a line of 12 across the zone, at right angles to those planes. As a check, the sums were repeated with lines of half as many, and with a Fourier series that is smoother from one line to the next, each time with other random shifts. That changes the given tables of Seebeck coefficients and conductivities by 5% or less, with a coefficient's size taken as at least 86 μV/K and at most 500. The values along an axis are null wherever it conducts under 2% as well as the best, since the fit's errors of a few meV can exceed the bands' own dispersion along it.", "The values without an axis are for grains of all orientations side by side. In so low a symmetry the axes are the conductivity's principal ones, which are found anew at each doping and temperature. It can conduct under 5% as well along the second and along the third as it does at best, so the coefficient there is of little use.", "The highest power factor is sought among the dopings of 10¹⁷ to 10²¹ per cm³ that give the coefficient the carriers' own sign, and leave the Fermi level within 0.5 eV of the gap. At 600 and 900 K it is still rising at one of those limits."]}, "run_times": {"this_property": ["r²SCAN+SOC single point with band energies, 5 runs (14 atoms, 48 k-points): from 8 s (bands at 11 k-points) to 23 s (bands at 77 k-points) on 16 vCPUs, summing to 75 s.", "Gaussian-process model of a hybrid's correction to the bands, 3 runs: 1 s each on 4 vCPUs (AMD EPYC), summing to 3 s.", "HSE06+SOC single point with band energies, 2 runs (14 atoms, 24 k-points, light settings): 71 s (bands at 12 k-points) and 2.3 min (bands at 18 k-points) on 16 vCPUs (Intel Xeon).", "r²SCAN+SOC single point with band energies, 3 runs (14 atoms, 48 k-points): from 50 s (bands at 117 k-points) to 52 s (bands at 116 k-points) on 16 vCPUs (Intel Xeon), summing to 2.6 min.", "BoltzTraP2, band interpolation and Boltzmann transport, 3 runs (14 atoms, 10 bands): from 12 s (276 irreducible k-points) to 22 s (543 irreducible k-points) on 4 vCPUs (AMD EPYC), summing to 53 s.", "BoltzTraP2, band interpolation and search for valleys (14 atoms, 10 bands, 199 irreducible k-points): 4 s on 4 vCPUs (AMD EPYC).", "Together these used 2.0 vCPU-hours."]}}